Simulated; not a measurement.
{"formula": "Ca2AgAl", "space_group": "P2_1/m", "property": "relaxed structure and formation energy", "method": {"name": "r²SCAN", "program": "dft", "known_error": "On alloys and other crystals with few anions or none in our tests, it missed measured formation enthalpies by 0.05 eV per atom and volumes by 1.5% on average. Its competing phases and elements may have used any of our builds. Put on one zero, their energies agreed within 0.13 meV per atom in nine of ten, but about one magnetic run in fifty ended in another state."}, "notes": ["A learned potential took the relaxation's first steps, and DFT finished it. No distortion of lower symmetry was looked for, except any that an order of spins or orbitals brings, so the crystal may be unstable against one.", "The hull is built from a list of measured and predicted phases of these elements, in the same method. Most of those were relaxed by a learned potential and then loosely by DFT, which in a few left the potential's cell as it was.", "In our tests the cohesive energies of 22 transition metals missed by 0.4 eV per atom on average, and a compound carries its elements' errors in proportion.", "The states at the Fermi level are averaged over about 0.1 eV.", "A label such as Ca1 counts that element's sites, in the structure's order.", "The formation energy is relative to fcc Ca, fcc Ag and fcc Al.", "Our list of phases has no other structure of this formula, so none was compared."], "structure": {"cell": {"a": 6.013, "b": 4.425, "c": 8.8, "beta": 107.61}, "sites": [["Ca", "2e", 0.2125, 0.25, 0.4257], ["Ca", "2e", 0.7185, 0.25, 0.9308], ["Ag", "2e", 0.1608, 0.25, 0.7812], ["Al", "2e", 0.651, 0.25, 0.2828]], "relaxed_in": "r²SCAN", "before_relaxation": {"source": "a calculated one from the Alexandria database", "space_group": "P2_1/m", "cell": {"a": 6.03, "b": 4.558, "c": 8.644, "beta": 110.19}, "sites": [["Ca", "2e", 0.2167, 0.25, 0.4266], ["Ca", "2e", 0.722, 0.25, 0.9288], ["Ag", "2e", 0.163, 0.25, 0.7812], ["Al", "2e", 0.6485, 0.25, 0.2818]]}}, "values": {"formation_energy_eV_per_atom": -0.243, "energy_above_hull_meV_per_atom": 60, "cohesive_energy_eV_per_atom": 2.9, "band_gap_eV": 0.0, "states_at_fermi_level_per_eV_per_atom": 0.62, "unenhanced_sommerfeld_coefficient_mJ_per_K2_per_mol_of_atoms": 1.46, "density_g_per_cm3": 3.2, "volume_Å3_per_atom": 27.9, "magnetic_order": "none", "dimensions_of_bonding": 3, "is_polar": false, "nearest_neighbours_Å": {"Ag–Al": 2.62, "Ca–Ag": 3.21, "Ca–Al": 3.23}, "neighbours": {"Ca1": "4 Al (1 at 3.23, 1 at 3.25 and 2 at 3.30 Å), 3 Ag (1 at 3.24 and 2 at 3.28 Å) and 6 Ca (2 at 3.89, 2 at 3.96 and 2 at 3.98 Å)", "Ca2": "4 Ag (1 at 3.21, 2 at 3.28 and 1 at 3.31 Å), 3 Al (1 at 3.24 and 2 at 3.29 Å) and 6 Ca (2 at 3.90, 2 at 3.92 and 2 at 3.96 Å)", "Ag": "2 Al at 2.62 Å (115° apart) and 7 Ca at 3.21 to 3.31 Å", "Al": "2 Ag at 2.62 Å (115° apart) and 7 Ca at 3.23 to 3.30 Å"}, "lowest_mixture_of_other_formulas": [{"formula": "Ca5Ag3", "space_group": "I4/mcm", "share_of_atoms": 0.571, "formation_energy_eV_per_atom": -0.257, "structure_is_from": "the Materials Project"}, {"formula": "CaAl2", "space_group": "Fd-3m", "share_of_atoms": 0.214, "formation_energy_eV_per_atom": -0.363, "structure_is_from": "the Materials Project"}, {"formula": "Ca2AgAl3", "space_group": "P6_3/mmc", "share_of_atoms": 0.214, "formation_energy_eV_per_atom": -0.367, "structure_is_from": "Alexandria"}], "energy_above_that_mixture_meV_per_atom": 60}, "notes_on_the_results": {"notes": ["No moments survive from a start with parallel spins."]}, "run_times": {"relaxation_and_ground_state": ["The learned potential PET-MAD, first guess at the structure, which DFT may not use (8 atoms): 12 s on 4 vCPUs (AMD EPYC).", "r²SCAN single point, 3 runs (8 atoms): from 12 s (150 k-points, light settings) to 20 s (150 k-points, spin-polarised, light settings) on 4 vCPUs (AMD EPYC), summing to 50 s.", "r²SCAN single point (8 atoms, 420 k-points): 11 s on 16 vCPUs (AMD EPYC).", "r²SCAN relaxation, 2 runs (8 atoms): 10 s (196 k-points, 6 steps) and 15 s (420 k-points, 5 steps) on 16 vCPUs.", "r²SCAN single point with band energies (8 atoms, 240 k-points, bands at 306 k-points): 12 s on 16 vCPUs (Intel Xeon).", "Together these used 17 vCPU-minutes."]}}